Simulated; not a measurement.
{"formula": "AuBi2As", "space_group": "R-3m", "property": "relaxed structure and formation energy", "method": {"name": "r²SCAN+rVV10", "program": "dft"}, "notes": ["A learned potential took the relaxation's first steps, and DFT finished it. No distortion of lower symmetry was looked for, except any that an order of spins or orbitals brings, so the crystal may be unstable against one.", "The values with spin–orbit coupling rest on a further run, with no atom moved. All the others leave it out. In our tests on four compounds of Pb, formation energies lay 0.12 eV per atom below measured enthalpies on average without the coupling, and 0.03 below with it.", "The hull is built from a list of measured and predicted phases of these elements, in the same method. Most of those were relaxed by a learned potential and then loosely by DFT, which in a few left the potential's cell as it was.", "In our tests the cohesive energies of 22 transition metals missed by 0.4 eV per atom on average, and a compound carries its elements' errors in proportion.", "Without spin–orbit coupling, which lowers free atoms of Tl, Pb, Bi and Po, the cohesive energy is too high.", "The states at the Fermi level are averaged over about 0.1 eV.", "The formation energy is relative to fcc Au, rhombohedral Bi and grey As.", "Our list of phases has no other structure of this formula, so none was compared."], "structure": {"cell": {"a": 4.1, "c": 21.117}, "sites": [["Au", "3a", 0, 0, 0], ["Bi", "6c", 0, 0, 0.2518], ["As", "3b", 0, 0, 0.5]], "relaxed_in": "r²SCAN+rVV10", "before_relaxation": {"source": "a calculated one from the Alexandria database", "space_group": "R-3m", "cell": {"a": 4.139, "c": 21.616}, "sites": [["Au", "3a", 0, 0, 0], ["Bi", "6c", 0, 0, 0.2511], ["As", "3b", 0, 0, 0.5]]}}, "values": {"formation_energy_eV_per_atom": 0.028, "energy_above_hull_meV_per_atom": 53, "cohesive_energy_eV_per_atom": 2.96, "band_gap_eV": 0.0, "states_at_fermi_level_per_eV_per_atom": 0.43, "unenhanced_sommerfeld_coefficient_mJ_per_K2_per_mol_of_atoms": 1.02, "density_g_per_cm3": 11.18, "volume_Å3_per_atom": 25.62, "magnetic_order": "none", "formation_energy_with_spin_orbit_eV_per_atom": 0.079, "band_gap_with_spin_orbit_eV": 0.0, "states_at_fermi_level_with_spin_orbit_per_eV_per_atom": 0.44, "dimensions_of_bonding": 3, "is_polar": false, "nearest_neighbours_Å": {"Au–Bi": 2.93, "Bi–As": 2.97}, "neighbours": {"Au": "6 Bi at 2.93 Å [octahedron]", "Bi": "3 Au at 2.93 Å and 3 As at 2.97 Å", "As": "6 Bi at 2.97 Å [AsBi₆ octahedron]"}, "lowest_mixture_of_other_formulas": [{"formula": "BiAs", "space_group": "R3m", "share_of_atoms": 0.5, "formation_energy_eV_per_atom": -0.046, "structure_is_by_analogy": true}, {"formula": "AuBi", "space_group": "P6_3/mmc", "share_of_atoms": 0.5, "formation_energy_eV_per_atom": -0.004, "structure_is_from": "Alexandria"}], "energy_above_that_mixture_meV_per_atom": 53}, "notes_on_the_results": {"notes": ["Through its 3 As, Bi shares edges with 3 Bi, and corners with 9 Bi (Bi–As–Bi 87 to 180°). That count leaves out Au.", "No moments survive from a start with parallel spins."], "on_the_method": {"known_error": "On compounds with a large volume per atom in our tests, it missed measured formation enthalpies by 0.06 eV per atom and volumes by 1.7% on average. Its competing phases and elements may have used any of our builds. Put on one zero, their energies agreed within 0.13 meV per atom in nine of ten, but about one magnetic run in fifty ended in another state."}}, "run_times": {"relaxation_and_ground_state": ["The learned potential PET-MAD, first guess at the structure, which DFT may not use (4 atoms): 9 s on 4 vCPUs (Intel Xeon).", "r²SCAN+rVV10 single point, 3 runs (4 atoms): from 7 s (108 k-points, spin-polarised) to 11 s (392 k-points, spin-polarised, light settings) on 4 vCPUs, summing to 26 s.", "r²SCAN+rVV10 relaxation (4 atoms, 392 k-points, 7 steps): 16 s on 4 vCPUs (AMD EPYC).", "r²SCAN+rVV10 relaxation (4 atoms, 2,646 k-points, 7 steps): 18 s on 16 vCPUs (AMD EPYC).", "r²SCAN+rVV10 single point with band energies (4 atoms, 500 k-points, bands at 213 k-points): 13 s on 4 vCPUs (AMD EPYC).", "r²SCAN+rVV10 single point with density of states (4 atoms, 1,372 k-points): 16 s on 4 vCPUs (AMD EPYC).", "r²SCAN+rVV10+SOC single point with density of states (4 atoms, 1,372 k-points): 20 s on 16 vCPUs (AMD EPYC).", "Together these used 15 vCPU-minutes."]}}